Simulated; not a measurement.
{"about": "The threshold displacement energy is the least kinetic energy that one atom of a crystal has to be given for a defect to be left behind. It decides which ions and electrons damage the crystal in plasma etching, ion implantation and electron microscopy, and it depends strongly on the direction of the kick.", "case": "Sb, bonded to 4 Ga, in GaSb (zinc blende structure), kicked in one direction (random direction 2, along [−0.08 −1 −0.75], 33° from pointing at a bonded neighbour)", "series": ["Displacing Sb, bonded to 4 Ga, in GaSb (zinc blende structure), as the kick's direction (indexed in cubic axes) changes", "Displacing an atom X, bonded to 4 A, in crystals AX of the zinc blende structure, with the kick's direction fixed (random direction 2, along [−0.08 −1 −0.75], 33° from pointing at a bonded neighbour), as the crystal changes"], "method": "Born–Oppenheimer molecular dynamics in r²SCAN, in VASP (plane waves to 300 eV, the PAW files Ga, Sb, one mean-value k-point, no spin, and Gaussian smearing of 0.1 eV), in a cell of 144 atoms at the lattice constants of r²SCAN. One atom of the relaxed crystal is given the kick, and our own velocity Verlet integrator moves the atoms on VASP's forces. Friction on the half of the atoms that lie farthest from the kick stands in for the rest of the crystal. A trajectory ends once every atom is back on a site of its own element, though not necessarily its first one, or once the damage has stopped changing. What is left is then relaxed, and counts as damage if an atom is still out of place and the cell lies over 0.5 eV above the perfect one. The kick is raised in strides of 20%, or more while no atom gets far, and the first stride that leaves damage is halved. Where an atom first went over 1.8 bonds and came back, at under two thirds of the threshold, the kicks 9.5% on either side are tried too.", "limits": "The nuclei are classical and start at rest, with no thermal or zero-point motion, which would blur the threshold. The electrons stay in their lowest state without spin, so excited states and doping play no part. The cell as a whole is neutral, though a vacancy and an interstitial in it can take opposite charges. Damage counts as lasting if it's still there at the end, however small the barrier to its healing, so much of it may not survive at room temperature. A stronger kick doesn't always leave more damage, and a narrow window of damage can be missed between the kicks that were tried, or below them.", "tests_of_the_method": "The cell's size, the friction and the rules for ending a trajectory were tested without DFT, on 180 thresholds in eight classical models of Si, diamond, SiC, GaN, CdTe, quartz and MgO, against longer runs in cells of about 4,000 atoms with no friction, and with the damage relaxed in both. Of the thresholds for any damage, 60% were the same and 86% within 20%, but 8% differed by over a factor of 1.5, and those for a vacancy and an interstitial did about as well. In the same models a search in steps of 9.5% found a lower window of damage in a tenth of the cases, a median 30% lower. The PAW files' errors at short range are from two free atoms' energy in r²SCAN, in VASP at 400 eV, less that with all electrons, in PySCF. Of 24 relaxed vacancy–interstitial pairs that were drawn at random (in Al2O3, AlN, GaAs, Ge, MgO, Si3N4, SiC, SiGe, SiO2), and run for 0.5 ps at about 250 K, 24 lasted. ", "lab_check": "In tetrahedral semiconductors this method passed its check against measurements. It sets r²SCAN's least threshold for a vacancy and an interstitial, over 10 to 16 directions, against one study's least threshold for each atom, as measured by irradiation with electrons: Si in Si, 10.4 against 12.9 eV (−19%, Loferski and Rappaport, Phys. Rev. 111, 432 (1958)); Ge in Ge, 9.52 against 14.5 eV (−34%, Loferski and Rappaport, Phys. Rev. 111, 432 (1958)); C in diamond, 31.1 against 35 eV (−11%, Phys. Rev. B 14, 3690 (1976)); C in SiC (3C), 18 against 21 eV (−14%, Limoge, C. R. Physique 9, 370 (2008)); As in GaAs, 10.4 against 10 eV (+4%, Barry et al., IEEE Trans. Nucl. Sci. 37, 1726 (1990)); P in InP, 10.4 against 8 eV (+30%, Massarani and Bourgoin, Phys. Rev. B 34, 2470 (1986)); Ga in GaN, 23.7 against 19 eV (+25%, IEEE Trans. Nucl. Sci. (2002)). The median error is 19%, against a pass mark of 25%. Of the 13 pairs whose measured values differ by a factor of 1.5 or more, 11 are in the right order, against a mark of 80%, and the error in their log ratios is 32% of those ratios' size, against a mark of 50%. Our rule for an empty site was changed after InP's first results had been seen. That is 7 of the 14 atoms that were planned, and the rest were left out for their cost and their little use in chips. Indium in InP wasn't among them, as its two measurements disagree (3 to 4 eV, and 6.7), but our 10.4 eV is at least 55% over both, and with 6.7 the pairs' order would just miss its mark. Our damage may be among any element and has to last only a picosecond or less, whereas a measurement is put down to one element, and sees only defects that last far longer.", "crystal_in_r²SCAN": {"name": "GaSb (zinc blende structure)", "axes_in_which_directions_are_indexed_Å": {"a": [6.133, 0.0, 0.0], "b": [0.0, 6.133, 0.0], "c": [0.0, 0.0, 6.133]}, "volume_per_atom_Å³": 28.84, "masses_Da": {"Ga": 69.72, "Sb": 121.76}, "shortest_distance_between_the_supercell's_images_Å": 17.9, "the_struck_atom's_bonds_Å": {"Ga": [2.66, 2.66, 2.66, 2.66]}, "the_struck_atom's_Bader_charge": -0.31, "mean_Bader_charges": {"Ga": 0.31, "Sb": -0.31}}, "direction": {"name": "random direction 2, along [−0.08 −1 −0.75], 33° from pointing at a bonded neighbour", "unit_vector": [-0.061, -0.8, -0.597], "atoms_near_its_line": [{"element": "Ga", "ahead_Å": 0.22, "aside_Å": 2.65}, {"element": "Ga", "ahead_Å": 2.24, "aside_Å": 1.43}, {"element": "Sb", "ahead_Å": 4.28, "aside_Å": 0.68}, {"element": "Ga", "ahead_Å": 4.5, "aside_Å": 2.37}]}, "threshold_displacement_energy_in_r²SCAN": {"for_any_lasting_damage": {"eV": 16.4, "between_eV": [15.7, 17.2]}, "for_a_vacancy_and_an_interstitial": {"eV": 16.4, "between_eV": [15.7, 17.2]}, "about": "Each is the middle of the two kicks that it lies between. The second needs an empty site: one that is left over when as many sites as possible are each given an atom of their own, within 0.8 of their shortest bond, or 0.65 for an atom of another element that has a nearer site. The second is usually sought up to three times the first, or 153 eV. The first also counts switched bonds and swapped atoms, if they cost over 0.5 eV. Either counts damage among any of the crystal's elements, and not only the struck one."}, "kicks_tried_in_r²SCAN": [{"kick_eV": 6.91, "outcome": "no damage: the crystal healed", "farthest_move_of_the_struck_atom_Å": 1.81, "most_kinetic_energy_of_another_atom_eV": 2.2, "fs": 364, "steps": 63, "drift_in_energy_as_percent_of_the_kick": 0.1}, {"kick_eV": 8.29, "outcome": "no damage: the crystal healed", "farthest_move_of_the_struck_atom_Å": 2.1, "most_kinetic_energy_of_another_atom_eV": 2.5, "fs": 391, "steps": 67, "drift_in_energy_as_percent_of_the_kick": 0.3}, {"kick_eV": 9.95, "outcome": "no damage: the crystal healed", "farthest_move_of_the_struck_atom_Å": 2.39, "most_kinetic_energy_of_another_atom_eV": 2.9, "fs": 478, "steps": 82, "drift_in_energy_as_percent_of_the_kick": 0.0}, {"kick_eV": 11.9, "outcome": "no damage: the crystal healed", "farthest_move_of_the_struck_atom_Å": 2.65, "most_kinetic_energy_of_another_atom_eV": 3.4, "fs": 539, "steps": 91, "drift_in_energy_as_percent_of_the_kick": 0.0}, {"kick_eV": 14.3, "outcome": "no damage: the crystal healed", "farthest_move_of_the_struck_atom_Å": 2.9, "most_kinetic_energy_of_another_atom_eV": 4.0, "fs": 672, "steps": 113, "drift_in_energy_as_percent_of_the_kick": -0.2}, {"kick_eV": 15.7, "outcome": "no damage: the crystal healed", "farthest_move_of_the_struck_atom_Å": 3.02, "most_kinetic_energy_of_another_atom_eV": 4.3, "fs": 1015, "steps": 159, "drift_in_energy_as_percent_of_the_kick": -0.1}, {"kick_eV": 17.2, "outcome": "damage (empty sites: 1 Ga; atoms between sites or sharing one: 1 Ga)", "farthest_move_of_the_struck_atom_Å": 3.22, "most_kinetic_energy_of_another_atom_eV": 4.6, "stored_energy_eV": 3.78, "fs": 1245, "steps": 192, "drift_in_energy_as_percent_of_the_kick": -0.3}], "course_of_the_weakest_damaging_kick_in_r²SCAN": {"kick_eV": 17.2, "columns": ["fs", "the struck atom's distance from its site, Å", "its kinetic energy, eV", "the cell's potential energy, eV"], "rows": [[7.33, 0.38, 16.47, 0.72], [11.77, 0.6, 15.25, 1.89], [16.41, 0.82, 13.42, 3.48], [24.06, 1.15, 10.28, 5.22], [35.81, 1.58, 8.14, 4.53], [51.71, 2.08, 5.92, 6.64], [75.79, 2.61, 2.78, 8.31], [113.71, 3.01, 0.55, 11.12], [173.84, 3.14, 0.02, 13.11], [256.34, 3.22, 0.08, 13.47], [383.84, 3.21, 0.25, 11.73], [578.84, 2.1, 0.3, 10.38], [862.58, 2.21, 0.08, 9.48]], "highest_potential_energy": {"eV": 13.6, "as_percent_of_the_kick": 79, "fs": 233.8, "the_struck_atom's_distance_from_its_site_Å": 3.21}, "most_kinetic_energy_of_another_atom": {"element": "Ga", "eV": 4.6, "fs": 42.1}, "closest_approaches_Å": {"Ga–Ga": 2.14, "Ga–Sb": 2.0, "Sb–Sb": 2.37}, "error_of_the_PAW_files_for_two_free_atoms_that_close_as_percent_of_the_kick": {"Ga–Ga": 0.0, "Ga–Sb": -0.5, "Sb–Sb": 0.0}}, "what_it_leaves_in_r²SCAN": {"kick_eV": 17.2, "the_struck_atom_ends": "on its own site, 0.3 Å from its start", "empty_sites": [{"element": "Ga", "from_the_struck_atom's_site_Å": 2.66}], "atoms_out_of_place": 1, "those_atoms": [{"atom": "another Ga (number 86)", "moved_Å": 2.53, "nearest_site": "Ga", "from_that_site_Å": 2.53, "from_the_nearest_empty_site_or_its_periodic_image_Å": 6.56, "neighbours_Å": [["Ga", 2.8], ["Ga", 2.8], ["Ga", 2.8], ["Ga", 2.81], ["Sb", 3.05], ["Sb", 3.05], ["Sb", 3.06], ["Sb", 3.18]]}], "atoms_that_took_a_like_atom's_site": 1, "stored_energy_eV": 3.78, "stored_as_percent_of_the_kick": 22}, "energies_by_method": {"about": "Single points in VASP, without spin, on the r²SCAN structures from the kick of 17.2 eV, each less the perfect cell's energy in the same method. They show how far the methods agree on the energies behind the threshold, and aren't thresholds themselves.", "potential_energy_of_its_highest_frame": {"r²SCAN": {"eV": 13.6}, "PBEsol": {"eV": 11.37, "percent_over_r²SCAN": -16.4}, "RPBE": {"eV": 11.63, "percent_over_r²SCAN": -14.5}, "HSE06": {"eV": 14.25, "percent_over_r²SCAN": 4.8}, "with_other_settings": {"r²SCAN on four k-points": {"eV": 13.5, "percent_over_r²SCAN": -0.7}}, "the_methods_agree_on_its_sign": true}, "energy_stored_in_the_relaxed_damage": {"r²SCAN": {"eV": 3.78}, "PBEsol": {"eV": 2.85, "percent_over_r²SCAN": -24.6}, "RPBE": {"eV": 2.81, "percent_over_r²SCAN": -25.7}, "HSE06": {"eV": 4.39, "percent_over_r²SCAN": 15.9}, "with_other_settings": {"r²SCAN on four k-points": {"eV": 3.71, "percent_over_r²SCAN": -2.1}}, "the_methods_agree_on_its_sign": true}, "spin": "In r²SCAN, a start from parallel moments on the atoms around the damage finds no lower state with spin."}, "projectiles_from_r²SCAN's_threshold_for_any_damage": {"about": "The least energy with which each could hand a free atom of this element 16.4 eV, in one head-on collision. These aren't a real ion's thresholds: it loses energy on its way in and pushes on several atoms at once, but in a compound can hand on more by way of another element's atom.", "ions_eV": {"H": 503.0, "He": 133.0, "B": 54.7, "F": 35.1, "Ar": 22.0, "As": 17.4, "Xe": 16.4}, "electron_keV": 580.0}, "structures": {"about": "Lengths are in Å, positions are Cartesian, and atoms are counted from 0.", "primitive_cell": {"symbols": ["Ga", "Sb"], "cell": [[0.0, 3.0667, 3.0667], [3.0667, 0.0, 3.0667], [3.0667, 3.0667, 0.0]], "positions": [[3.0667, 0.0, 3.0667], [1.5333, 1.5333, 1.5333]]}, "struck_atom_of_the_primitive_cell": 1, "supercell_in_primitive_vectors": [[-5, 2, 2], [-2, 5, -1], [2, 1, -5]], "struck_atom_of_the_supercell": {"number": 1, "starts_at": [16.867, -10.733, -1.533]}, "supercell_after_the_kick_of_17.2_eV": {"symbols": ["Ga", "Sb", "Ga", "Sb", "Ga", "Sb", "Ga", "Sb", "Ga", "Sb", "Ga", "Sb", "Ga", "Sb", "Ga", "Sb", "Ga", "Sb", "Ga", "Sb", "Ga", "Sb", "Ga", "Sb", "Ga", "Sb", "Ga", "Sb", "Ga", "Sb", "Ga", "Sb", "Ga", "Sb", "Ga", "Sb", "Ga", "Sb", "Ga", "Sb", "Ga", "Sb", "Ga", "Sb", "Ga", "Sb", "Ga", "Sb", "Ga", "Sb", "Ga", "Sb", "Ga", "Sb", "Ga", "Sb", "Ga", "Sb", "Ga", "Sb", "Ga", "Sb", "Ga", "Sb", "Ga", "Sb", "Ga", "Sb", "Ga", "Sb", "Ga", "Sb", "Ga", "Sb", "Ga", "Sb", "Ga", "Sb", "Ga", "Sb", "Ga", "Sb", "Ga", "Sb", "Ga", "Sb", "Ga", "Sb", "Ga", "Sb", "Ga", "Sb", "Ga", "Sb", "Ga", "Sb", "Ga", "Sb", "Ga", "Sb", "Ga", "Sb", "Ga", "Sb", "Ga", "Sb", "Ga", "Sb", "Ga", "Sb", "Ga", "Sb", "Ga", "Sb", "Ga", "Sb", "Ga", "Sb", "Ga", "Sb", "Ga", "Sb", "Ga", "Sb", "Ga", "Sb", "Ga", "Sb", "Ga", "Sb", "Ga", "Sb", "Ga", "Sb", "Ga", "Sb", "Ga", "Sb", "Ga", "Sb", "Ga", "Sb", "Ga", "Sb"], "cell": [[12.2667, -9.2, -9.2], [12.2667, -9.2, 9.2], [-12.2667, -9.2, 9.2]], "positions": [[18.32, -12.22, -0.08], [16.68, -10.9, -1.72], [18.39, -15.33, 3.05], [16.86, -13.8, 1.51], [18.42, -18.39, 6.11], [16.86, -16.87, 4.59], [21.48, -15.34, 6.13], [19.92, -13.82, 4.6], [18.43, -21.49, 9.21], [16.93, -19.99, 7.62], [12.34, -9.25, -3.13], [10.75, -7.68, -4.59], [12.35, -12.3, -0.07], [10.77, -10.72, -1.54], [15.4, -9.26, -0.07], [13.8, -7.69, -1.52], [12.26, -15.33, 3.05], [10.76, -13.78, 1.5], [15.34, -12.26, 3.04], [13.81, -10.73, 1.51], [12.25, -18.41, 6.11], [10.73, -16.86, 4.59], [15.35, -15.31, 6.11], [13.8, -13.79, 4.58], [18.41, -12.26, 6.13], [16.87, -10.73, 4.6], [12.25, -21.48, 9.18], [10.73, -19.93, 7.66], [15.41, -18.46, 9.14], [13.8, -16.86, 7.63], [18.43, -15.31, 9.19], [16.87, -13.79, 7.67], [12.26, -24.54, 12.27], [10.73, -23.0, 10.73], [9.22, -9.21, -0.01], [7.68, -7.68, -1.53], [6.12, -15.35, 3.08], [4.6, -13.81, 1.54], [9.22, -12.27, 3.05], [7.68, -10.74, 1.52], [12.28, -9.2, 3.05], [10.73, -7.66, 1.53], [6.06, -18.46, 6.19], [4.59, -16.89, 4.6], [9.17, -15.35, 6.12], [7.67, -13.8, 4.58], [12.27, -12.24, 6.11], [10.72, -10.71, 4.58], [15.34, -9.19, 6.13], [13.8, -7.67, 4.59], [9.18, -18.41, 9.18], [7.64, -16.88, 7.66], [12.21, -15.26, 9.15], [10.68, -13.75, 7.61], [15.36, -12.23, 9.2], [13.8, -10.73, 7.66], [9.16, -21.49, 12.25], [7.64, -19.94, 10.71], [12.21, -18.46, 12.34], [10.7, -16.86, 10.74], [3.08, -12.28, 3.09], [1.54, -10.77, 1.53], [6.16, -9.22, 3.09], [4.65, -7.65, 1.55], [9.19, -6.13, 3.07], [7.64, -4.58, 1.57], [3.07, -15.36, 6.15], [1.53, -13.81, 4.61], [6.15, -12.27, 6.14], [4.61, -10.73, 4.62], [9.19, -9.18, 6.13], [7.65, -7.64, 4.61], [6.14, -15.34, 9.21], [4.61, -13.8, 7.67], [9.2, -12.24, 9.21], [7.66, -10.71, 7.67], [12.27, -9.19, 9.2], [10.73, -7.67, 7.67], [6.14, -18.4, 12.26], [4.6, -16.89, 10.72], [9.2, -15.3, 12.3], [7.67, -13.79, 10.74], [12.33, -12.18, 12.38], [10.77, -10.73, 10.75], [9.19, -18.39, 15.36], [7.67, -16.87, 13.81], [1.6, -7.59, 1.61], [1.54, -4.54, 1.56], [6.06, -3.1, 3.15], [4.59, -1.52, 1.58], [0.0, -12.29, 6.15], [-1.6, -10.78, 4.64], [3.09, -9.19, 6.16], [1.53, -7.63, 4.66], [6.08, -6.06, 6.09], [4.45, -4.33, 4.88], [0.01, -15.34, 9.19], [-1.55, -13.81, 7.69], [3.07, -12.27, 9.2], [1.53, -10.73, 7.67], [6.12, -9.18, 9.19], [4.6, -7.62, 7.68], [9.19, -6.13, 9.19], [7.64, -4.59, 7.67], [3.07, -15.35, 12.25], [1.53, -13.8, 10.73], [6.14, -12.26, 12.27], [4.61, -10.73, 10.73], [9.22, -9.2, 12.26], [7.67, -7.67, 10.73], [6.13, -15.33, 15.34], [4.6, -13.81, 13.78], [9.22, -12.25, 15.34], [7.68, -10.73, 13.8], [6.12, -18.41, 18.42], [4.6, -16.87, 16.87], [2.99, -0.05, 3.14], [1.54, 1.53, 1.55], [0.05, -6.04, 6.24], [-1.51, -4.59, 4.62], [3.22, -5.98, 3.23], [1.72, -1.69, 4.8], [-3.08, -12.27, 9.22], [-4.61, -10.73, 7.69], [0.0, -9.2, 9.21], [-1.51, -7.67, 7.68], [2.99, -6.06, 9.15], [1.73, -4.41, 7.5], [0.0, -12.27, 12.27], [-1.54, -10.74, 10.74], [3.06, -9.2, 12.25], [1.54, -7.66, 10.72], [0.0, -15.33, 15.33], [-1.54, -13.8, 13.81], [3.07, -12.29, 15.31], [1.54, -10.74, 13.79], [3.06, -15.34, 18.41], [1.54, -13.8, 16.87], [-3.05, -6.14, 9.21], [-4.58, -4.61, 7.66], [-3.08, -9.21, 12.27], [-4.6, -7.67, 10.74], [-3.09, -12.27, 15.33], [-4.63, -10.73, 13.81]]}}, "run_times": ["r²SCAN relaxation of the crystal's own cell in VASP (2 atoms): 38 s on 16 vCPUs (AMD EPYC).", "r²SCAN relaxation in VASP (144 atoms): 487 s on 32 vCPUs (AMD EPYC).", "a leg of a r²SCAN trajectory in VASP, 11 runs (144 atoms): 219 to 3,677 s each on 32 vCPUs (AMD EPYC, Intel Xeon).", "r²SCAN relaxation after a trajectory, in VASP, 2 runs (144 atoms): 516 to 5,478 s each on 32 vCPUs (AMD EPYC, Intel Xeon).", "single points in VASP (r²SCAN, PBEsol, RPBE), 3 runs (144 atoms): 171 to 227 s each on 32 vCPUs (AMD EPYC, Intel Xeon).", "single point in VASP (r²SCAN), 4 runs (144 atoms): 288 to 546 s each on 32 vCPUs (AMD EPYC).", "single points in VASP (r²SCAN, HSE06), 3 runs (144 atoms): 1,434 to 2,004 s each on 32 vCPUs (AMD EPYC, Intel Xeon).", "r²SCAN single point in VASP, with Bader's charges by critic2 (144 atoms): 167 s on 32 vCPUs (Intel Xeon)."]}